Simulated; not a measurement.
{"formula": "Bi6SeO12", "space_group": "R-3", "property": "point defect", "of": {"defect": "interstitial O"}, "method": {"name": "r²SCAN supercell at one k-point, searched from several starting structures in PBEsol, relaxed in VASP, given its energies by single points in our DFT code, corrected for its size, and set against HSE06's band edges", "program": "VASP 6.6.1 for the supercells' structures, with our DFT code for their energies, our DFT code for the band edges and the permittivity, and pydefect 0.10.1 for the correction", "known_error": "This sort of defect wasn't checked systematically, but donors' levels deeper than 0.1 eV were 0.4 eV from measured ones on average, and anion vacancies' 0.6 eV; formation energies were 0.5 eV off for Schottky and Frenkel pairs, nearly all in halides, and a like calculation of neutral oxygen vacancies was 0.8 eV off. All those tests but the oxygen vacancies' had VASP's energies for the supercells, and not our DFT code's. The cells weren't relaxed again in our DFT code, which would usually change the energies only slightly. A capture's relaxation and emission peak are more sensitive to that."}, "notes": ["Charges from +2 to −2 were calculated, in a supercell of 76 atoms whose images lie 10.4 Å apart. There, at one mean-value k-point, away from Γ, VASP relaxed 17 defect structures with PBEsol, and then, with r²SCAN, the best at each charge that the defect held. A relaxation stops, often at its first step in the second functional, once it is predicted to gain under 4 meV more in the first or 8 meV in the second, and that gain is counted. One that runs out of steps may have up to 50 meV left. The size correction (after Kumagai and Oba) uses a static permittivity of 25 to 46 by axis.", "Each charge's spin was chosen at a k-point that splits degenerate levels, and in PBEsol unless another came close there, so a higher one may be the true one. Only its likeliest places were calculated, so a lower one may have been missed. Only the nearest neighbours are listed, so longer bonds may be left out. In such a compound of Bi, HSE06's gap may be too wide as well as too narrow, and the levels' depths err with it. The edges' error also passes into the formation energies of charged states, and of those with a shallow or localised carrier.", "The remaining notes are on the crystal's structure and ground state.", "With spin–orbit coupling a gap in r²SCAN is usually too narrow, so it needn't be nearer the real one than the gap without."], "caution": "Some of these results are doubtful; see the notes after them.", "structure": {"cell": {"a": 10.412, "c": 9.186}, "sites": [["Bi", "18f", 0.0471, 0.2372, 0.6597], ["Se", "3a", 0, 0, 0], ["O", "18f", 0.0363, 0.161, 0.8894], ["O", "18f", 0.0399, 0.203, 0.3922]], "relaxed_in": "r²SCAN", "starting_structure": "a calculated one from the Alexandria database"}, "values": {"host_band_gap_eV": 3.03, "stable_charges": [2, 0, -1, -2], "transition_levels": [{"charges": "+2/0", "above_valence_band_eV": 0.74, "below_conduction_band_eV": 2.28}, {"charges": "0/-1", "above_valence_band_eV": 1.19, "below_conduction_band_eV": 1.83}, {"charges": "-1/-2", "above_valence_band_eV": 1.99, "below_conduction_band_eV": 1.04}], "formation_energy_with_fermi_level_at_valence_band_top_eV": {"+2": -0.14, "+1": 0.74, "0": 1.34, "-1": 2.54, "-2": 4.53}, "formation_energy_with_fermi_level_in_mid_gap_eV": 1.02, "growth_for_these_energies": {"chemical_potentials_from_elements_at_0_K_eV": {"O": -0.62}, "in_equilibrium_with": ["the phases into which the crystal would decompose, in its place", "solid Bi₁₀O₁₂(SeO₄)₃ (structure by analogy)", "solid Bi₁₄O₂₀(SeO₄) (structure by analogy)", "solid Bi₂O₂(SeO₃) from the Materials Project"]}, "unpaired_electrons": {"+2": 0, "0": 0, "-1": 1, "-2": 0}, "capture_of_a_carrier": {"charge_before": 0, "captures": "electron", "zero_phonon_line_eV": 1.83, "relaxation_energy_eV": 0.83, "mean_phonon_energy_meV": 57, "huang_rhys_factor": 14.6, "classical_barrier_to_nonradiative_capture_eV": 0.3, "emission_peak_if_radiative_eV": 1.0, "emission_width_at_300_K_eV": 0.57}}, "ground_state": {"method": "r²SCAN", "program": "our DFT code", "energy_above_hull_meV_per_atom": 103, "magnetic_order": "none"}, "notes_on_the_results": {"notes": ["Aligned by the mean electrostatic potential, HSE06's valence-band top lies 0.47 eV below r²SCAN's, and its conduction-band bottom 0.30 eV above r²SCAN's, whose gap is 2.25 eV with the supercell's settings. These values leave out spin–orbit coupling, which narrows the ground state's gap by 0.13 eV. Unless it is said below, a deep level stays put while those edges move, so its depth changes by that edge's shift.", "The formation energies and levels are from single points in our DFT code with r²SCAN, at the same k-point, on the structures that VASP relaxed: the perfect cell's and the defect's at charges of +2, +1, 0, −1 and −2, and also as the trapped hole distorts it. The elements' energies are our DFT code's too, as the chemical potentials are. The structures, the spins, the orbitals that decide which states count and the relaxation that follows a capture are VASP's. So are r²SCAN's own gap and band edges above, and the energy by which the perfect crystal traps a carrier, which therefore compares only roughly with the energies here.", "The level (+2/0) takes more than one electron at once (negative U), and there the charge +1 lies 0.13 eV higher.", "At a charge of −2, it has 3 Bi at 2.24 Å and 4 O at 2.51 to 2.65 Å. At a charge of −1, with one unpaired electron and 67% of the atoms' spin on four O and one Bi, it has 3 Bi at 2.10 to 2.14 Å and 3 O at 2.48 to 2.51 Å. At a charge of 0, it has 3 Bi at 2.08 to 2.16 Å and 3 O at 2.51 Å. At a charge of +2, it has 1 O at 1.41 Å.", "By these energies the crystal can't form from O₂ at 1000 K and 1 bar (−1.10 eV for O), so, of the growths that its competing phases allow, the one that needs the least of that gas is taken, whether or not it is the best. These energies put the crystal 103 meV per atom above its competing phases of other formulas, so it is taken as level with them, which narrows the chemical potentials' range or fixes them. From its element at 0 K, whatever else that would form, it costs 0.62 eV less.", "At a charge of 0 the defect can capture an electron from the conduction-band bottom, which frees 1.83 eV. The atoms then move, by 3.9 amu^½ Å in mass-weighted distance, and give 0.83 eV to phonons, so the emission peaks at 1.00 eV. Of that relaxation, 0.22 eV is the correction for the cell's size, mostly for the ions' polarisation beyond it. The motion and its forces are only those within the cell. By the forces that set off that motion, the phonons' mean energy is 57 meV, and so the Huang–Rhys factor is 15. That makes the band 0.51 eV wide at half its height in the cold, and 0.57 eV at 300 K. The two states' parabolas cross 0.30 eV up, which is the classical barrier to capture without light. Any error in HSE06's gap passes into these energies. Stiff modes rule the phonons' mean energy, so the Huang–Rhys factor is a lower bound. The electron is taken from its band's edge, though by this method it first traps itself in this crystal, by perhaps 0.69 eV, which would lower the zero-phonon line by as much. In our tests in GaN, this method's emission peaks were 0.15 to 0.9 eV too low.", "With the Fermi level less than 0.07 eV above the valence-band top, or less than 0.76 eV below the conduction-band bottom, its energy is below zero, so it would form until it had pushed the Fermi level back. No growth is in equilibrium with so unstable a crystal. Its own atoms' chemical potentials are on average 0.10 eV higher than those that are used, and one element's may be many times that, which would shift the formation energies, but not the levels.", "The remaining notes are on the crystal's structure and ground state.", "Without spin–orbit coupling, a wide gap in r²SCAN of an oxide of Bi is typically within about 10% of the measured edge of absorption."]}, "run_times": {"this_property": ["Our DFT code, r²SCAN single point, 9 runs: from 24 s (19 atoms, 54 k-points) to 81 s (76 atoms, 1 k-point) on 4 vCPUs, summing to 6.6 min.", "Our DFT code, HSE06 single point with band energies (19 atoms, 54 k-points, bands at 2 k-points): 99 s on 16 vCPUs (AMD EPYC).", "Our DFT code, r²SCAN single point with band energies, 2 runs (19 atoms, 80 k-points): 16 s (bands at 4 k-points) and 23 s (bands at 14 k-points) on 4 vCPUs (Intel Xeon).", "Our DFT code, r²SCAN DFPT Γ-point phonons, permittivity and Born charges with their ground state (19 atoms, 4×4×4 k-mesh, further k-points of its own for the field's response): 3.6 min on 4 vCPUs (Intel Xeon 6975P-C).", "pydefect, finite-size charge corrections, 26 runs: 2 to 8 s each on 4 vCPUs, summing to 87 s.", "Its runs, timed or not, include those on the perfect crystal, and any on an element, but not those behind its hull of competing phases."]}}